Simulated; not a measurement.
{"formula": "Rb4U5O16Cl2", "space_group": "P2_1/c", "property": "band gap", "method": {"name": "HSE06, without phonons or spin–orbit coupling, but for the values that name the coupling", "program": "dft", "known_error": ""}, "notes": ["The change that spin–orbit coupling makes to the gap is from HSE06 made self-consistent with it.", "HSE06's band edges weren't searched for again with the coupling, so its gap with that may really be narrower.", "Coordinates of k are in the reciprocal axes of the conventional cell."], "caution": "The crystal's structure or ground state is in some doubt; see the notes after the results.", "structure": {"cell": {"a": 10.298, "b": 7.018, "c": 15.75, "beta": 115.87}, "sites": [["Rb", "4e", 0.11, 0.1296, 0.3], ["Rb", "4e", 0.4776, 0.7375, 0.9837], ["U", "2a", 0, 0, 0], ["U", "4e", 0.1949, 0.0298, 0.5963], ["U", "4e", 0.4324, 0.5144, 0.7217], ["O", "4e", 0.013, 0.7031, 0.0181], ["O", "4e", 0.1177, 0.0542, 0.6799], ["O", "4e", 0.169, 0.0434, 0.1118], ["O", "4e", 0.26, 0.0196, 0.5048], ["O", "4e", 0.359, 0.6739, 0.1854], ["O", "4e", 0.3757, 0.001, 0.3173], ["O", "4e", 0.3848, 0.2005, 0.6856], ["O", "4e", 0.488, 0.5242, 0.6267], ["Cl", "4e", 0.1658, 0.5323, 0.4063]], "relaxed_in": "r²SCAN", "starting_structure": "a measured one from the Crystallography Open Database"}, "values": {"band_gap_eV": 3.45, "gap_type": "indirect, but nearly direct", "valence_top_at": "Γ", "conduction_bottom_at": "zone-boundary point k = (0, 0.5, 0.5)", "least_direct_gap_eV": 3.47, "least_direct_gap_at": "Γ", "band_gap_with_spin_orbit_eV": 3.03, "gap_type_with_spin_orbit": "indirect", "least_direct_gap_with_spin_orbit_eV": 3.07}, "ground_state": {"method": "r²SCAN", "program": "dft", "energy_above_hull_meV_per_atom": 0, "band_gap_eV": 1.67, "band_gap_with_spin_orbit_eV": 1.36, "magnetic_order": "none"}, "notes_on_the_results": {"notes": ["A uranyl group also absorbs light from about 2.5 eV (Skrodzki et al., 2018, Sci. Rep. 8, 11629), by an excitation within the group, which a band gap leaves out.", "The remaining notes are on the crystal's structure and ground state.", "The ground state's band edges weren't searched for again with spin–orbit coupling, so its gap with that may be too wide."]}, "run_times": {"this_property": ["HSE06 single point with band energies, 2 runs (54 atoms, 9 k-points): 7.0 min (bands at 1 k-point) and 11 min (bands at 7 k-points) on 32 vCPUs (Intel Xeon).", "HSE06+SOC single point with band energies (54 atoms, 9 k-points, bands at 1 k-point): 7.3 h on 8 vCPUs (Intel Xeon).", "Together these used 68 vCPU-hours."]}}